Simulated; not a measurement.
{"formula": "Tb2Ni2Al", "space_group": "Immm", "property": "Bader charges", "method": {"name": "r²SCAN, with Bader's analysis of the density", "program": "our DFT code", "known_error": "In our tests on ten compounds of lanthanides with 4f in the core, our DFT code's charge on the lanthanide was 0.03 to 0.08 e higher than VASP's, and no other element's differed by more."}, "notes": ["A Bader charge is not an oxidation state: in a salt it's usually smaller, and in an alloy it also counts how the atoms share the space.", "Our own script averages the atoms' charges, and gives any maximum of the density on a bond between two like atoms of a non-metal or metalloid to those atoms.", "Electrons between the atoms, as in an electride, count as an atom's unless the density has a maximum there.", "The remaining notes are on the crystal's structure and ground state.", "Tb is calculated as trivalent, with its 4f electrons held in the core, so their moment and levels are left out. Its PAW file is pslibrary's, regenerated with an added f projector that was set by agreement with VASP."], "caution": "The crystal's structure or ground state is in some doubt; see the notes after the results.", "structure": {"cell": {"a": 4.171, "b": 5.369, "c": 8.31}, "sites": [["Tb", "4i", 0, 0, 0.298], ["Ni", "4g", 0, 0.2651, 0], ["Al", "2b", 0, 0.5, 0.5]], "relaxed_in": "r²SCAN", "starting_structure": "a calculated one from the Materials Project"}, "values": {"mean_charges_e": {"Tb": 1.33, "Ni": -1.5, "Al": 0.35}, "mean_basin_volumes_Å3": {"Tb": 17.9, "Ni": 20.5, "Al": 16.1}}, "ground_state": {"method": "r²SCAN", "program": "our DFT code", "energy_above_hull_meV_per_atom": 0, "magnetic_order_without_4f_moments": "none"}, "notes_on_the_results": {"notes": ["The remaining notes are on the crystal's structure and ground state.", "Learned potentials relaxed some other structures of this formula and put them higher, and DFT didn't calculate them, so one may still be lower."]}, "run_times": {"this_property": ["Our DFT code, r²SCAN single point with Bader charges (5 atoms, 1,152 k-points): 29 s on 4 vCPUs (AMD EPYC)."]}}